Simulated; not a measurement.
{"formula": "Hf6CoZn5", "space_group": "Immm", "property": "relaxed structure and formation energy", "method": {"name": "r²SCAN", "program": "dft", "known_error": "On magnetic metals in our tests, it missed measured formation enthalpies by 0.08 eV per atom and volumes by 2% on average. Its competing phases and elements may have used any of our builds. Put on one zero, their energies agreed within 0.13 meV per atom in nine of ten, but about one magnetic run in fifty ended in another state."}, "notes": ["A learned potential took the relaxation's first steps, and DFT finished it. No distortion of lower symmetry was looked for, except any that an order of spins or orbitals brings, so the crystal may be unstable against one.", "The values with spin–orbit coupling rest on a further run, with no atom moved and the spins started along c. All the others leave it out.", "The hull is built from a list of measured and predicted phases of these elements, in the same method. Most of those were relaxed by a learned potential and then loosely by DFT, which in a few left the potential's cell as it was.", "In our tests the cohesive energies of 22 transition metals missed by 0.4 eV per atom on average, and a compound carries its elements' errors in proportion.", "The states at the Fermi level are averaged over about 0.1 eV.", "A label such as Hf1 counts that element's sites, in the structure's order.", "The formation energy is relative to hcp Hf, ferromagnetic fcc Co (lower in r²SCAN than its usual form) and hcp Zn.", "Our list of phases has no other structure of this formula, so none was compared.", "r²SCAN puts the magnetic metals Cr, Fe and Co too low in energy beside many of their compounds, so one that has been made can seem unstable, most of all where that element is among its competing phases. In our tests, the formation energies of CoSb, Co₂P, Zr₂Co, HfCo₂, FeGe, FeSi and Cr₃Si lay about 0.1 to 0.2 eV per atom above measured ones, but those of Pt's alloys with Cr or Fe (CrPt₃, FePt, FePt₃ and Fe₃Pt) lay about as far below.", "r²SCAN can give a metal moments that are too large, or that the real one lacks, and can choose the wrong order."], "values": {"formation_energy_eV_per_atom": -0.25, "energy_above_hull_meV_per_atom": 23, "cohesive_energy_eV_per_atom": 4.44, "band_gap_eV": 0.0, "states_at_fermi_level_per_eV_per_atom": 0.47, "unenhanced_sommerfeld_coefficient_mJ_per_K2_per_mol_of_atoms": 1.12, "density_g_per_cm3": 11.58, "volume_Å3_per_atom": 17.41, "magnetic_order": "antiferromagnetic", "kind_of_order_is_decided_in_this_method": true, "net_moment_μB_per_formula_unit": 0.0, "formation_energy_with_spin_orbit_eV_per_atom": -0.252, "band_gap_with_spin_orbit_eV": 0.0, "states_at_fermi_level_with_spin_orbit_per_eV_per_atom": 0.49, "dimensions_of_bonding": 3, "is_polar": false, "nearest_neighbours_Å": {"Hf–Co": 2.78, "Hf–Zn": 2.81}, "neighbours": {"Hf1": "2 Co at 2.81 Å, 6 Zn (2 at 2.82 and 4 at 2.85 Å) and 6 Hf (1 at 3.18, 4 at 3.24 and 1 at 3.35 Å)", "Hf2": "1 Co at 2.78 Å, 7 Zn at 2.81 to 2.85 Å and 6 Hf at 3.22 to 3.32 Å", "Co": "8 Hf (4 at 2.78 and 4 at 2.81 Å) and 6 Zn (2 at 3.26 and 4 at 3.29 Å)", "Zn1": "8 Hf (4 at 2.81 and 4 at 2.85 Å), 2 Co at 3.26 Å and 4 Zn at 3.27 Å", "Zn2": "8 Hf (6 at 2.82 and 2 at 2.85 Å), 4 Zn (2 at 3.25 and 2 at 3.26 Å) and 2 Co at 3.29 Å", "Zn3": "8 Hf (6 at 2.84 and 2 at 2.85 Å) and 6 Zn (2 at 3.25, 2 at 3.26 and 2 at 3.27 Å)"}, "lowest_mixture_of_other_formulas": [{"formula": "Hf6Zn7", "space_group": "R-3m", "share_of_atoms": 0.677, "formation_energy_eV_per_atom": -0.256, "structure_is_from": "OQMD"}, {"formula": "HfCo", "space_group": "Pm-3m", "share_of_atoms": 0.167, "formation_energy_eV_per_atom": -0.412, "structure_is_from": "the Materials Project"}, {"formula": "Hf2Zn", "space_group": "I4/mmm", "share_of_atoms": 0.156, "formation_energy_eV_per_atom": -0.202, "structure_is_from": "the Materials Project"}], "energy_above_that_mixture_meV_per_atom": 23}, "structure": {"cell": {"a": 4.623, "b": 6.529, "c": 13.841}, "sites": [["Hf", "4g", 0, 0.2436, 0], ["Hf", "8l", 0, 0.2536, 0.336], ["Co", "2b", 0, 0.5, 0.5], ["Zn", "2c", 0.5, 0.5, 0], ["Zn", "4i", 0, 0, 0.1687], ["Zn", "4j", 0.5, 0, 0.3334]], "relaxed_in": "r²SCAN", "before_relaxation": {"source": "a calculated one from the Alexandria database", "space_group": "Immm", "cell": {"a": 4.64, "b": 6.584, "c": 13.89}, "sites": [["Hf", "4g", 0, 0.242, 0], ["Hf", "8l", 0, 0.2551, 0.3372], ["Co", "2b", 0, 0.5, 0.5], ["Zn", "2c", 0.5, 0.5, 0], ["Zn", "4i", 0, 0, 0.1717], ["Zn", "4j", 0.5, 0, 0.3332]]}}, "run_times": {"relaxation_and_ground_state": ["The learned potential PET-OMat, first guess at the structure, which DFT may not use (12 atoms): 11 s on 4 vCPUs (Intel Xeon).", "r²SCAN single point, 3 runs (12 atoms): from 21 s (192 k-points, spin-polarised, light settings) to 28 s (48 k-points, spin-polarised) on 4 vCPUs, summing to 76 s.", "r²SCAN single point, 9 runs (spin-polarised): from 16 s (12 atoms, 240 k-points, light settings) to 72 s (24 atoms, 240 k-points) on 16 vCPUs (Intel Xeon), summing to 5.6 min.", "r²SCAN relaxation, 2 runs (spin-polarised): 31 s (12 atoms, 192 k-points, 5 steps) and 2.3 min (24 atoms, 240 k-points, 4 steps) on 16 vCPUs (Intel Xeon).", "r²SCAN single point with band energies (24 atoms, 240 k-points, bands at 178 k-points, spin-polarised): 3.0 min on 16 vCPUs (Intel Xeon).", "r²SCAN single point with density of states (24 atoms, 54 k-points, 432-point k-mesh for the density of states, spin-polarised): 70 s on 16 vCPUs (Intel Xeon).", "r²SCAN+SOC single point with density of states (24 atoms, 54 k-points, 432-point k-mesh for the density of states): 8.8 min on 16 vCPUs (Intel Xeon).", "Together these used 5.8 vCPU-hours."]}}